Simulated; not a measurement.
{"formula": "Hf3Zr", "space_group": "Pmm2", "property": "relaxed structure and formation energy", "method": {"name": "r²SCAN", "program": "dft", "known_error": "On alloys and other crystals with few anions or none in our tests, it missed measured formation enthalpies by 0.05 eV per atom and volumes by 1.5% on average. Its competing phases and elements may have used any of our builds. Put on one zero, their energies agreed within 0.13 meV per atom in nine of ten, but about one magnetic run in fifty ended in another state."}, "notes": ["A learned potential took the relaxation's first steps, and DFT finished it. No distortion of lower symmetry was looked for, except any that an order of spins or orbitals brings, so the crystal may be unstable against one.", "The values with spin–orbit coupling rest on a further run, with no atom moved. All the others leave it out.", "The hull is built from a list of measured and predicted phases of these elements, in the same method. Most of those were relaxed by a learned potential and then loosely by DFT, which in a few left the potential's cell as it was.", "In our tests the cohesive energies of 22 transition metals missed by 0.4 eV per atom on average, and a compound carries its elements' errors in proportion.", "The states at the Fermi level are averaged over about 0.1 eV.", "A label such as Hf1 counts that element's sites, in the structure's order.", "The formation energy is relative to hcp Hf and ω-Zr (lower in r²SCAN than its usual form)."], "structure": {"cell": {"a": 3.21, "b": 5.073, "c": 5.561}, "sites": [["Hf", "1a", 0, 0, 0], ["Hf", "1b", 0, 0.5, 0.3322], ["Hf", "1c", 0.5, 0, 0.497], ["Zr", "1d", 0.5, 0.5, 0.8319]], "relaxed_in": "r²SCAN", "before_relaxation": {"source": "a calculated one from the Alexandria database", "space_group": "Pmm2", "cell": {"a": 3.208, "b": 5.081, "c": 5.556}, "sites": [["Hf", "1a", 0, 0, 0], ["Hf", "1b", 0, 0.5, 0.3327], ["Hf", "1c", 0.5, 0, 0.4974], ["Zr", "1d", 0.5, 0.5, 0.8318]]}}, "values": {"formation_energy_eV_per_atom": 0.006, "energy_above_hull_meV_per_atom": 18, "cohesive_energy_eV_per_atom": 6.19, "band_gap_eV": 0.0, "states_at_fermi_level_per_eV_per_atom": 0.64, "unenhanced_sommerfeld_coefficient_mJ_per_K2_per_mol_of_atoms": 1.51, "density_g_per_cm3": 11.49, "volume_Å3_per_atom": 22.64, "magnetic_order": "none", "formation_energy_with_spin_orbit_eV_per_atom": 0.005, "band_gap_with_spin_orbit_eV": 0.0, "states_at_fermi_level_with_spin_orbit_per_eV_per_atom": 0.66, "dimensions_of_bonding": 3, "is_polar": true, "nearest_neighbours_Å": {"Hf–Hf": 3.14, "Hf–Zr": 3.14}, "neighbours": {"Hf1": "8 Hf at 3.14 to 3.23 Å and 4 Zr at 3.14 Å [anticuboctahedron]", "Hf2": "8 Hf (6 at 3.14 and 2 at 3.21 Å) and 4 Zr at 3.21 Å [anticuboctahedron]", "Hf3": "10 Hf at 3.14 to 3.23 Å and 2 Zr at 3.15 Å [anticuboctahedron]", "Zr": "10 Hf (4 at 3.14, 2 at 3.15 and 4 at 3.21 Å) and 2 Zr at 3.21 Å [anticuboctahedron]"}, "lowest_mixture_of_other_formulas": [{"formula": "Hf", "share_of_atoms": 0.625}, {"formula": "HfZr2", "space_group": "P6/mmm", "share_of_atoms": 0.375, "formation_energy_eV_per_atom": -0.03, "structure_is_from": "OQMD"}], "energy_above_that_mixture_meV_per_atom": 18}, "notes_on_the_results": {"notes": ["Another structure of this formula, one from Alexandria in space group Imm2, lies 1 meV per atom above the crystal, which counts as a tie, and has nearly the same volume.", "No lower state came from starting with parallel or opposed spins."]}, "run_times": {"relaxation_and_ground_state": ["The learned potential PET-MAD, first guess at the structure, which DFT may not use (4 atoms): 12 s on 4 vCPUs (AMD EPYC).", "r²SCAN single point, 11 runs: from 8 s (4 atoms, 360 k-points, light settings) to 63 s (8 atoms, 192 k-points, spin-polarised, light settings) on 4 vCPUs (Intel Xeon), summing to 5.1 min.", "r²SCAN relaxation (4 atoms, 400 k-points, 5 steps): 17 s on 4 vCPUs (Intel Xeon).", "r²SCAN relaxation (4 atoms, 2,340 k-points, 4 steps): 33 s on 16 vCPUs (Intel Xeon).", "r²SCAN single point with band energies (4 atoms, 504 k-points, bands at 386 k-points): 29 s on 4 vCPUs (Intel Xeon).", "r²SCAN single point with density of states (4 atoms, 1,728 k-points): 50 s on 4 vCPUs (Intel Xeon).", "r²SCAN+SOC single point with density of states (4 atoms, 1,728 k-points): 34 s on 16 vCPUs (AMD EPYC).", "Together these used 46 vCPU-minutes."]}}